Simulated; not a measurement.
{"subject": "A step of wet etching: the Si–Si bond of SiF₃–SiH₂F, attacked in water by HF₂⁻, with 3 further water molecules", "context": "The cluster is a free molecule that stands for one site of silicon, with no lattice to hold it. The etchant is met in buffered and dilute HF. Clusters and etchants are crossed systematically, so this needn't be a workable etch, and one step's rate isn't a film's etch rate.", "cluster_smiles": "F[Si:1](F)(F)[SiH2:2]F", "etchant_smiles": "[F-:3].F", "numbered_atoms": "1 is the centre, 2 leaves it, and 3 or an atom like it attacks. Protons on N, O, S and halogens are free to move, so the names are of the starting forms.", "total_charge": -1, "method": {"search": "A learned potential (OrbMol-v2), with a correction for the solvent that we fitted to DFT, searched at random for the complexes, intermediates and saddles, with protons passing directly or by way of the other molecules. It kept only paths on which the named etchant breaks the named bond, though a water may bind the centre too, and which leave the cluster's other bonds whole. So an attack by another of the molecules, on another bond or on a capping group may be faster. Most of that search ran on a quicker network that we taught to copy the potential, which then refined the lowest. All structures are closed shells, so no path by way of radicals, or of the solid's own electrons and holes, was searched.", "structures_and_vibrations": "B3LYP-D4 in PySCF, in a C-PCM continuum of water with SMD's radii (but at least 2 Å for metals), then converged the lowest candidates, followed each saddle downhill to both its ends by relaxations in short steps, and gave the vibrations, by differences of its forces. Its basis is def2-SVP on H to F, and def2-TZVP on heavier atoms without the main groups' f functions, with diffuse functions on N, chalcogens and halogens. Every structure, vibration and energy here is from DFT or beyond. ", "energies": "Final energies are single points by PySCF, in the def2-TZVPD basis with density fitting, in SMD's continuum of water at 25 °C, with SMD18's radii for Br and I and at least 2 Å for each metal. Elements past Kr have def2's scalar-relativistic core potentials, and there is no other relativity, no spin–orbit coupling and no counterpoise correction. The second continuum is C-PCM, with 1.2 times the van der Waals radii (1.32 Å for H, and at least 2.4 Å for metals) and no surface tensions. The values in a vacuum are on the same structures. There most ions with two or more negative charges don't bind their last electrons, which only the basis holds in. CCSD(T) is a composite estimate of its basis limit in a vacuum, with ωB97M-V's solvation energy added: Hartree–Fock in quadruple zeta, MP2's correlation extrapolated from triple and quadruple zeta (both by PySCF), and Psi4's DLPNO-CCSD(T) less its local MP2 in triple zeta, with its normal cut-offs, but for a tight one on pairs and looser ones on triples. The bases are jun-cc-pV(n+d)Z for H, B to F and Al to Cl, cc-pwCVnZ for the d block, and aug-cc-pwCVnZ less its highest diffuse shell for the heavier p block, with core potentials from Cu on. The d block's outer cores and the heavier p block's d shells are correlated, and other cores are frozen. On 14 small reactions of ours, the local approximation was 0.014 eV (0.6% of their mean size) from canonical CCSD(T) on average, and at most 0.04 eV (3%), and bound every complex a little too weakly.", "charges_and_bond_orders": "Charges, Wiberg's bond orders (both in intrinsic atomic orbitals) and frontier levels are ωB97M-V's in SMD. Atoms are numbered by their lines in that point's own structure, and angles are in degrees.", "free_energies": "A free energy adds to each method's energy the zero-point and thermal terms of a rigid rotor and harmonic oscillator, with Grimme's free-rotor entropy for soft modes, at 1 mol/L. Each state is the lowest arrangement that was found for it, with no symmetry number or entropy of conformers, so values are for one bond. Changes of conformer and of hydrogen bonds, the moves of protons away from an intermediate's centre or within the reactants' and products' complexes, and a metal's uptake of water are all taken to be fast.", "barriers_and_rates": "The barrier is the largest rise in free energy along the path, from the separate reactants, their complex, or any intermediate that is reached before that rise's top. B3LYP-D4, with estimated thermal terms, judges which minima off the path are so reached. But where such a minimum seemed deep enough to raise the barrier, and its way in lay within about 30 kJ/mol of that top, ωB97M-V at 25 °C settles it for all methods. Every method's barrier is along the path that is lowest by ωB97M-V, which needn't be its own lowest. Rates are Eyring's, with no tunnelling or recrossing. The continuum is that of pure water at 25 °C at every temperature, which is a rough stand-in for a hot or concentrated bath, and its own entropy is counted in the energy. Bringing molecules together costs a gas's entropy here, so a barrier from the separate reactants probably grows too fast with temperature, by roughly 15 kJ/mol in 100 K, and these rates give no reliable activation energy."}, "known_errors": "These calculations missed their check against measurements, in every method. On 31 measured rates of molecules in water, ωB97M-V's barriers are 13 kJ/mol (17%) off on average, which is over a hundredfold in rate. It orders 49 of 53 clearly different pairs of molecules' rates rightly, but its differences are about as far off as the measured ones are large. Against 19 etch rates of Si, Ge and their compounds, each taken as one site's barrier, it's 27 kJ/mol (30%) off, and orders only 16 of 21 clear pairs rightly, so it doesn't predict selectivities. Its 22 activation energies are 30 kJ/mol (51%) too low on average. No molecule tested an oxidation, fluoride's attack on Si, or any bond of Si or Ge but Si–O, and nothing tested HfO₂, ZrO₂, a low-k film or any III–V compound but AlN. For Si–Si and Si–H bonds, ωB97M-V's barriers are 4 kJ/mol (5%) off on average against five etch rates of silicon, in baths with no oxidant. In our own tests, three new searches in place of the one, with an earlier and less thorough way of following them up, moved 102 barriers by 4 kJ/mol (6%) on average, 13 of them by over 10, and by at most 26. Converging and vibrating the structures again in a triple-zeta basis on every atom moved 21 smaller cases' barriers by 1.2 kJ/mol (1.4%) on average, and by at most 4. The forces leave out the grid's response. Adding it, on a finer grid, moved 34 structures' free energies by 0.3 kJ/mol on average (0.4% of a typical barrier), and by at most 3.", "separate_reactants": {"about": "The zero of every level is the cluster alone at 1 mol/L, and the etchant together with its waters at 1 mol/L, each in the continuum. The etchant's waters are arranged as in a further search, for forms with fewer hydrogen bonds, whose softer vibrations lower the free energy. ", "cluster": {"centre": "Si3", "centre's_charge": 1.68, "centre's_neighbours": [{"atoms": "Si3–Si2", "group": "SiH₂(F), which leaves", "length_ang": 2.347, "bond_order": 0.89, "charge": 0.9}, {"atoms": "Si3–F4", "group": "F", "length_ang": 1.599, "bond_order": 0.65, "charge": -0.57, "hydrogen_bonds_accepted": 0, "angle_from_the_leaving_atom": 113}, {"atoms": "Si3–F5", "group": "F", "length_ang": 1.599, "bond_order": 0.65, "charge": -0.57, "hydrogen_bonds_accepted": 0, "angle_from_the_leaving_atom": 112}, {"atoms": "Si3–F6", "group": "F", "length_ang": 1.599, "bond_order": 0.65, "charge": -0.57, "hydrogen_bonds_accepted": 0, "angle_from_the_leaving_atom": 113}], "highest_filled_eV": -11.337, "lowest_empty_eV": 0.451}, "etchant_with_its_waters": {"molecules": "HF₂⁻ + 3 H₂O", "highest_filled_eV": -11.33, "imaginary_modes_counted_as_real_per_cm": ["52i"]}}, "mechanism": "associative: the centre takes a new group, and the bond breaks afterwards", "lowest_path_found": [{"point": "the reactants' complex", "molecules": "Si₂H₂F₄ + F⁻ + HF + 3 H₂O", "free_energy_at_25_C_kJ_per_mol": {"PBE0-D3(BJ)": 35.8, "r²SCAN-D4": 27.7, "LC-ωPBE-D3(BJ)": 38.4, "CCSD(T)": 42.6, "ωB97M-V in C-PCM": 38.1}, "energy_without_thermal_terms_by_ωB97M-V_kJ_per_mol": -36.8, "centre": "Si2", "centre's_charge": 1.65, "centre's_neighbours": [{"atoms": "Si2–Si5", "group": "SiH₂(F), which leaves", "length_ang": 2.329, "bond_order": 0.89, "charge": 0.87}, {"atoms": "Si2–F1", "group": "F", "length_ang": 1.602, "bond_order": 0.64, "charge": -0.57, "hydrogen_bonds_accepted": 0, "angle_from_the_leaving_atom": 116}, {"atoms": "Si2–F3", "group": "F", "length_ang": 1.602, "bond_order": 0.65, "charge": -0.57, "hydrogen_bonds_accepted": 0, "angle_from_the_leaving_atom": 113}, {"atoms": "Si2–F4", "group": "F", "length_ang": 1.606, "bond_order": 0.64, "charge": -0.58, "hydrogen_bonds_accepted": 0, "angle_from_the_leaving_atom": 113}]}, {"point": "saddle 1", "what": "Between the two ends of its descents, Si2–O10 forms and H19 moves from O10 to F7.", "unstable_mode_per_cm": "136i", "that_mode_mostly_changes": ["Si2–O10", "F7–H19"], "free_energy_at_25_C_kJ_per_mol": {"ωB97M-V": 37.4, "PBE0-D3(BJ)": 38.4, "r²SCAN-D4": 29.1, "LC-ωPBE-D3(BJ)": 41.8, "CCSD(T)": 46.5, "ωB97M-V in C-PCM": 41.0}, "energy_without_thermal_terms_by_ωB97M-V_kJ_per_mol": -31.3, "centre": "Si2", "centre's_charge": 1.63, "centre's_neighbours": [{"atoms": "Si2–Si5", "group": "SiH₂(F), which leaves", "length_ang": 2.327, "bond_order": 0.89, "charge": 0.85}, {"atoms": "Si2–F1", "group": "F", "length_ang": 1.616, "bond_order": 0.62, "charge": -0.58, "hydrogen_bonds_accepted": 0, "angle_from_the_leaving_atom": 121}, {"atoms": "Si2–F3", "group": "F", "length_ang": 1.614, "bond_order": 0.63, "charge": -0.58, "hydrogen_bonds_accepted": 0, "angle_from_the_leaving_atom": 121}, {"atoms": "Si2–F4", "group": "F", "length_ang": 1.645, "bond_order": 0.58, "charge": -0.61, "hydrogen_bonds_accepted": 0, "angle_from_the_leaving_atom": 101}, {"atoms": "Si2–O10", "group": "OH₂", "length_ang": 2.181, "bond_order": 0.25, "charge": -0.72, "hydrogen_bonds_accepted": 1, "angle_from_the_leaving_atom": 81}], "other_changing_bonds": [{"atoms": "F7–H19", "length_ang": 1.273, "bond_order": 0.3}, {"atoms": "O10–H19", "length_ang": 1.105, "bond_order": 0.54}]}, {"point": "intermediate 1", "what": "an adduct", "molecules": "Si₂H₃OF₄⁻ + 2 HF + 2 H₂O", "free_energy_at_25_C_kJ_per_mol": {"ωB97M-V": 0.9, "PBE0-D3(BJ)": -0.1, "r²SCAN-D4": -6.2, "LC-ωPBE-D3(BJ)": 3.2, "CCSD(T)": 11.2, "ωB97M-V in C-PCM": -5.9}, "energy_without_thermal_terms_by_ωB97M-V_kJ_per_mol": -74.1, "centre": "Si2", "centre's_charge": 1.64, "centre's_neighbours": [{"atoms": "Si2–Si5", "group": "SiH₂(F), which leaves", "length_ang": 2.34, "bond_order": 0.86, "charge": 0.78}, {"atoms": "Si2–F1", "group": "F", "length_ang": 1.719, "bond_order": 0.47, "charge": -0.65, "hydrogen_bonds_accepted": 0, "angle_from_the_leaving_atom": 85}, {"atoms": "Si2–F3", "group": "F", "length_ang": 1.644, "bond_order": 0.59, "charge": -0.6, "hydrogen_bonds_accepted": 0, "angle_from_the_leaving_atom": 121}, {"atoms": "Si2–F4", "group": "F", "length_ang": 1.746, "bond_order": 0.45, "charge": -0.62, "hydrogen_bonds_accepted": 1, "angle_from_the_leaving_atom": 94}, {"atoms": "Si2–O9", "group": "OH", "length_ang": 1.67, "bond_order": 0.69, "charge": -0.85, "hydrogen_bonds_accepted": 1, "angle_from_the_leaving_atom": 123}]}, {"point": "saddle 2", "what": "Between the two ends of its descents, Si2–F8 forms, Si2–O9 breaks, H14 moves from F8 to O11, H15 moves from F7 to O9 and H20 moves from O11 to F7.", "unstable_mode_per_cm": "132i", "that_mode_mostly_changes": ["Si2–O9"], "free_energy_at_25_C_kJ_per_mol": {"ωB97M-V": 26.1, "PBE0-D3(BJ)": 29.0, "r²SCAN-D4": 17.9, "LC-ωPBE-D3(BJ)": 29.7, "CCSD(T)": 41.6, "ωB97M-V in C-PCM": 23.9}, "energy_without_thermal_terms_by_ωB97M-V_kJ_per_mol": -41.2, "centre": "Si2", "centre's_charge": 1.63, "centre's_neighbours": [{"atoms": "Si2–Si5", "group": "SiH₂(F), which leaves", "length_ang": 2.311, "bond_order": 0.89, "charge": 0.84}, {"atoms": "Si2–F1", "group": "F", "length_ang": 1.611, "bond_order": 0.63, "charge": -0.58, "hydrogen_bonds_accepted": 0, "angle_from_the_leaving_atom": 126}, {"atoms": "Si2–F3", "group": "F", "length_ang": 1.64, "bond_order": 0.58, "charge": -0.61, "hydrogen_bonds_accepted": 0, "angle_from_the_leaving_atom": 105}, {"atoms": "Si2–F4", "group": "F", "length_ang": 1.618, "bond_order": 0.61, "charge": -0.59, "hydrogen_bonds_accepted": 0, "angle_from_the_leaving_atom": 115}, {"atoms": "Si2–O9", "group": "OH₂", "length_ang": 2.248, "bond_order": 0.22, "charge": -0.76, "hydrogen_bonds_accepted": 0, "angle_from_the_leaving_atom": 71}], "other_changing_bonds": [{"atoms": "F7–H15", "length_ang": 1.434, "bond_order": 0.2}, {"atoms": "F7–H20", "length_ang": 1.434, "bond_order": 0.2}, {"atoms": "F8–H14", "length_ang": 1.071, "bond_order": 0.48}, {"atoms": "O9–H15", "length_ang": 1.032, "bond_order": 0.64}, {"atoms": "O11–H14", "length_ang": 1.299, "bond_order": 0.34}, {"atoms": "O11–H20", "length_ang": 1.035, "bond_order": 0.64}]}, {"point": "intermediate 2", "what": "an adduct", "molecules": "Si₂H₂F₅⁻ + HF + 3 H₂O", "free_energy_at_25_C_kJ_per_mol": {"ωB97M-V": -19.8, "PBE0-D3(BJ)": -18.2, "r²SCAN-D4": -27.1, "LC-ωPBE-D3(BJ)": -12.1, "CCSD(T)": -10.2, "ωB97M-V in C-PCM": -20.6}, "energy_without_thermal_terms_by_ωB97M-V_kJ_per_mol": -101.2, "centre": "Si2", "centre's_charge": 1.68, "centre's_neighbours": [{"atoms": "Si2–Si5", "group": "SiH₂(F), which leaves", "length_ang": 2.336, "bond_order": 0.86, "charge": 0.77}, {"atoms": "Si2–F1", "group": "F", "length_ang": 1.718, "bond_order": 0.48, "charge": -0.62, "hydrogen_bonds_accepted": 1, "angle_from_the_leaving_atom": 94}, {"atoms": "Si2–F3", "group": "F", "length_ang": 1.647, "bond_order": 0.58, "charge": -0.59, "hydrogen_bonds_accepted": 1, "angle_from_the_leaving_atom": 123}, {"atoms": "Si2–F4", "group": "F", "length_ang": 1.637, "bond_order": 0.6, "charge": -0.6, "hydrogen_bonds_accepted": 0, "angle_from_the_leaving_atom": 125}, {"atoms": "Si2–F7", "group": "F", "length_ang": 1.715, "bond_order": 0.48, "charge": -0.65, "hydrogen_bonds_accepted": 0, "angle_from_the_leaving_atom": 85}]}, {"point": "saddle 3", "what": "Between the two ends of its descents, Si2–F7 forms and H18 moves from F7 to O9.", "unstable_mode_per_cm": "122i", "that_mode_mostly_changes": ["Si2–F7"], "free_energy_at_25_C_kJ_per_mol": {"ωB97M-V": -2.9, "PBE0-D3(BJ)": 5.9, "r²SCAN-D4": -9.7, "LC-ωPBE-D3(BJ)": 6.9, "CCSD(T)": 17.8, "ωB97M-V in C-PCM": -0.4}, "energy_without_thermal_terms_by_ωB97M-V_kJ_per_mol": -85.2, "centre": "Si2", "centre's_charge": 1.65, "centre's_neighbours": [{"atoms": "Si2–Si5", "group": "SiH₂(F), which leaves", "length_ang": 2.328, "bond_order": 0.86, "charge": 0.79}, {"atoms": "Si2–F1", "group": "F", "length_ang": 1.746, "bond_order": 0.46, "charge": -0.62, "hydrogen_bonds_accepted": 1, "angle_from_the_leaving_atom": 90}, {"atoms": "Si2–F3", "group": "F", "length_ang": 1.656, "bond_order": 0.56, "charge": -0.62, "hydrogen_bonds_accepted": 0, "angle_from_the_leaving_atom": 111}, {"atoms": "Si2–F4", "group": "F", "length_ang": 1.703, "bond_order": 0.5, "charge": -0.65, "hydrogen_bonds_accepted": 0, "angle_from_the_leaving_atom": 92}, {"atoms": "Si2–F7", "group": "F", "length_ang": 2.366, "bond_order": 0.15, "charge": -0.62, "hydrogen_bonds_accepted": 1, "angle_from_the_leaving_atom": 66}, {"atoms": "Si2–F8", "group": "F", "length_ang": 1.678, "bond_order": 0.54, "charge": -0.59, "hydrogen_bonds_accepted": 1, "angle_from_the_leaving_atom": 148}], "other_changing_bonds": [{"atoms": "F7–H18", "length_ang": 1.257, "bond_order": 0.31}, {"atoms": "O9–H18", "length_ang": 1.112, "bond_order": 0.52}]}, {"point": "intermediate 3", "what": "an adduct", "molecules": "Si₂H₂F₆²⁻ + H₃O⁺ + 2 H₂O", "free_energy_at_25_C_kJ_per_mol": {"ωB97M-V": -18.4, "PBE0-D3(BJ)": -9.1, "r²SCAN-D4": -23.9, "LC-ωPBE-D3(BJ)": -7.8, "CCSD(T)": 2.7, "ωB97M-V in C-PCM": -9.9}, "energy_without_thermal_terms_by_ωB97M-V_kJ_per_mol": -107.7, "centre": "Si2", "centre's_charge": 1.71, "centre's_neighbours": [{"atoms": "Si2–Si5", "group": "SiH₂(F), which leaves", "length_ang": 2.392, "bond_order": 0.78, "charge": 0.67}, {"atoms": "Si2–F1", "group": "F", "length_ang": 1.782, "bond_order": 0.42, "charge": -0.61, "hydrogen_bonds_accepted": 1, "angle_from_the_leaving_atom": 92}, {"atoms": "Si2–F3", "group": "F", "length_ang": 1.695, "bond_order": 0.52, "charge": -0.65, "hydrogen_bonds_accepted": 0, "angle_from_the_leaving_atom": 180}, {"atoms": "Si2–F4", "group": "F", "length_ang": 1.717, "bond_order": 0.48, "charge": -0.66, "hydrogen_bonds_accepted": 0, "angle_from_the_leaving_atom": 89}, {"atoms": "Si2–F7", "group": "F", "length_ang": 1.756, "bond_order": 0.44, "charge": -0.62, "hydrogen_bonds_accepted": 1, "angle_from_the_leaving_atom": 91}, {"atoms": "Si2–F8", "group": "F", "length_ang": 1.717, "bond_order": 0.48, "charge": -0.66, "hydrogen_bonds_accepted": 0, "angle_from_the_leaving_atom": 90}]}, {"point": "saddle 4", "what": "Between the two ends of its descents, Si2–Si5 breaks and H19 moves from O10 to Si5.", "unstable_mode_per_cm": "68i", "that_mode_mostly_changes": ["Si2–Si5", "Si5–H19"], "free_energy_at_25_C_kJ_per_mol": {"ωB97M-V": 35.2, "PBE0-D3(BJ)": 46.5, "r²SCAN-D4": 26.7, "LC-ωPBE-D3(BJ)": 60.0, "CCSD(T)": 55.3, "ωB97M-V in C-PCM": 39.5}, "energy_without_thermal_terms_by_ωB97M-V_kJ_per_mol": -46.6, "centre": "Si2", "centre's_charge": 2.01, "centre's_neighbours": [{"atoms": "Si2–Si5", "group": "SiH₂(F), which leaves", "length_ang": 3.177, "bond_order": 0.18, "charge": 0.34}, {"atoms": "Si2–F1", "group": "F", "length_ang": 1.657, "bond_order": 0.56, "charge": -0.62, "hydrogen_bonds_accepted": 0, "angle_from_the_leaving_atom": 95}, {"atoms": "Si2–F3", "group": "F", "length_ang": 1.634, "bond_order": 0.58, "charge": -0.61, "hydrogen_bonds_accepted": 0, "angle_from_the_leaving_atom": 164}, {"atoms": "Si2–F4", "group": "F", "length_ang": 1.663, "bond_order": 0.54, "charge": -0.6, "hydrogen_bonds_accepted": 0, "angle_from_the_leaving_atom": 64}, {"atoms": "Si2–F7", "group": "F", "length_ang": 1.69, "bond_order": 0.52, "charge": -0.6, "hydrogen_bonds_accepted": 1, "angle_from_the_leaving_atom": 86}, {"atoms": "Si2–F8", "group": "F", "length_ang": 1.665, "bond_order": 0.55, "charge": -0.62, "hydrogen_bonds_accepted": 0, "angle_from_the_leaving_atom": 81}], "other_changing_bonds": [{"atoms": "Si5–H19", "length_ang": 2.191, "bond_order": 0.22}, {"atoms": "O10–H19", "length_ang": 1.045, "bond_order": 0.63}]}, {"point": "the products' complex", "molecules": "SiH₂OF₅⁻ + SiH₃F + 2 H₂O", "free_energy_at_25_C_kJ_per_mol": {"ωB97M-V": -173.9, "PBE0-D3(BJ)": -141.0, "r²SCAN-D4": -170.4, "LC-ωPBE-D3(BJ)": -152.1, "CCSD(T)": -162.3, "ωB97M-V in C-PCM": -173.7}, "energy_without_thermal_terms_by_ωB97M-V_kJ_per_mol": -257.4, "centre": "Si2", "centre's_charge": 2.01, "centre's_neighbours": [{"atoms": "Si2–Si5", "group": "SiH₃(F), which leaves", "length_ang": 4.042, "bond_order": 0, "charge": 1.09}, {"atoms": "Si2–F1", "group": "F", "length_ang": 1.683, "bond_order": 0.52, "charge": -0.65, "hydrogen_bonds_accepted": 0}, {"atoms": "Si2–F3", "group": "F", "length_ang": 1.698, "bond_order": 0.49, "charge": -0.6, "hydrogen_bonds_accepted": 0}, {"atoms": "Si2–F4", "group": "F", "length_ang": 1.674, "bond_order": 0.54, "charge": -0.64, "hydrogen_bonds_accepted": 0}, {"atoms": "Si2–F7", "group": "F", "length_ang": 1.684, "bond_order": 0.52, "charge": -0.65, "hydrogen_bonds_accepted": 0}, {"atoms": "Si2–F8", "group": "F", "length_ang": 1.714, "bond_order": 0.49, "charge": -0.62, "hydrogen_bonds_accepted": 1}, {"atoms": "Si2–O11", "group": "OH₂", "length_ang": 1.907, "bond_order": 0.39, "charge": -0.7, "hydrogen_bonds_accepted": 0}]}], "barrier": {"at_25_C_kJ_per_mol": {"ωB97M-V": 55.0, "PBE0-D3(BJ)": 64.7, "r²SCAN-D4": 53.8, "LC-ωPBE-D3(BJ)": 72.1, "CCSD(T)": 65.5, "ωB97M-V in C-PCM": 60.2}, "range_over_the_methods_kJ_per_mol": 18.3, "that_range_as_percent_of_ωB97M-V's_barrier": 33, "by_ωB97M-V_it_runs": "from intermediate 2 to saddle 4", "its_parts_by_ωB97M-V_kJ_per_mol": {"energy_in_a_vacuum": 140.7, "the_continuum": -86.0, "zero_point_energy": -3.0, "thermal_enthalpy": -2.7, "minus_T_times_entropy": 6.0}, "the_same_rise_by_the_structures'_B3LYP-D4_kJ_per_mol": 71.9}, "rates": [{"celsius": 25, "barrier_by_ωB97M-V_kJ_per_mol": 55.0, "log10_of_the_rate_per_second_with_1_mol_per_L_of_etchant": {"ωB97M-V": 3.2, "PBE0-D3(BJ)": 1.5, "r²SCAN-D4": 3.4, "LC-ωPBE-D3(BJ)": 0.2, "CCSD(T)": 1.3, "ωB97M-V in C-PCM": 2.3}}, {"celsius": 80, "barrier_by_ωB97M-V_kJ_per_mol": 55.9, "log10_of_the_rate_per_second_with_1_mol_per_L_of_etchant": {"ωB97M-V": 4.6, "PBE0-D3(BJ)": 3.2, "r²SCAN-D4": 4.8, "LC-ωPBE-D3(BJ)": 2.1, "CCSD(T)": 2.7, "ωB97M-V in C-PCM": 3.8}}], "another_path": {"mechanism": "associative: the centre takes a new group, and the bond breaks afterwards", "points": ["the reactants' complex", "saddle 1", "intermediate 1", "saddle 2", "intermediate 2", "saddle 3", "intermediate 3", {"point": "saddle 5", "what": "Between the two ends of its descents, Si2–Si5 breaks.", "unstable_mode_per_cm": "78i", "that_mode_mostly_changes": ["Si2–Si5"], "free_energy_at_25_C_kJ_per_mol": {"ωB97M-V": 42.0, "PBE0-D3(BJ)": 52.7, "r²SCAN-D4": 35.2, "LC-ωPBE-D3(BJ)": 69.1, "CCSD(T)": 62.9, "ωB97M-V in C-PCM": 48.4}, "energy_without_thermal_terms_by_ωB97M-V_kJ_per_mol": -42.2, "centre": "Si2", "centre's_charge": 2.04, "centre's_neighbours": [{"atoms": "Si2–Si5", "group": "SiH₂(F), which leaves", "length_ang": 3.409, "bond_order": 0.13, "charge": 0.26}, {"atoms": "Si2–F1", "group": "F", "length_ang": 1.653, "bond_order": 0.57, "charge": -0.61, "hydrogen_bonds_accepted": 0, "angle_from_the_leaving_atom": 69}, {"atoms": "Si2–F3", "group": "F", "length_ang": 1.699, "bond_order": 0.51, "charge": -0.59, "hydrogen_bonds_accepted": 1, "angle_from_the_leaving_atom": 86}, {"atoms": "Si2–F4", "group": "F", "length_ang": 1.629, "bond_order": 0.59, "charge": -0.61, "hydrogen_bonds_accepted": 0, "angle_from_the_leaving_atom": 170}, {"atoms": "Si2–F7", "group": "F", "length_ang": 1.656, "bond_order": 0.56, "charge": -0.61, "hydrogen_bonds_accepted": 0, "angle_from_the_leaving_atom": 89}, {"atoms": "Si2–F8", "group": "F", "length_ang": 1.661, "bond_order": 0.56, "charge": -0.62, "hydrogen_bonds_accepted": 0, "angle_from_the_leaving_atom": 79}]}, {"point": "intermediate 4", "what": "an intermediate with the bond broken and a new group on the centre", "molecules": "SiF₅⁻ + SiH₂F⁻ + H₃O⁺ + 2 H₂O", "free_energy_at_25_C_kJ_per_mol": {"ωB97M-V": 19.7, "PBE0-D3(BJ)": 28.0, "r²SCAN-D4": 13.1, "LC-ωPBE-D3(BJ)": 45.0, "CCSD(T)": 34.6, "ωB97M-V in C-PCM": 23.5}, "energy_without_thermal_terms_by_ωB97M-V_kJ_per_mol": -57.2, "centre": "Si2", "centre's_charge": 2.1, "centre's_neighbours": [{"atoms": "Si2–Si5", "group": "SiH₂(F), which leaves", "length_ang": 4.46, "bond_order": 0, "charge": 0.25}, {"atoms": "Si2–F1", "group": "F", "length_ang": 1.625, "bond_order": 0.6, "charge": -0.6, "hydrogen_bonds_accepted": 0, "angle_from_the_leaving_atom": 65}, {"atoms": "Si2–F3", "group": "F", "length_ang": 1.668, "bond_order": 0.55, "charge": -0.64, "hydrogen_bonds_accepted": 0, "angle_from_the_leaving_atom": 79}, {"atoms": "Si2–F4", "group": "F", "length_ang": 1.625, "bond_order": 0.6, "charge": -0.6, "hydrogen_bonds_accepted": 0, "angle_from_the_leaving_atom": 57}, {"atoms": "Si2–F7", "group": "F", "length_ang": 1.714, "bond_order": 0.49, "charge": -0.6, "hydrogen_bonds_accepted": 1, "angle_from_the_leaving_atom": 101}, {"atoms": "Si2–F8", "group": "F", "length_ang": 1.625, "bond_order": 0.61, "charge": -0.6, "hydrogen_bonds_accepted": 0, "angle_from_the_leaving_atom": 170}]}, {"point": "saddle 6", "what": "Between the two ends of its descents, H19 moves from O10 to O11 and H20 moves from O11 to Si5.", "unstable_mode_per_cm": "676i", "that_mode_mostly_changes": ["O11–H19", "O10–H19"], "free_energy_at_25_C_kJ_per_mol": {"ωB97M-V": 13.7, "PBE0-D3(BJ)": 19.0, "r²SCAN-D4": 2.1, "LC-ωPBE-D3(BJ)": 35.5, "CCSD(T)": 29.7, "ωB97M-V in C-PCM": 16.6}, "energy_without_thermal_terms_by_ωB97M-V_kJ_per_mol": -55.0, "note": "By ωB97M-V, with the thermal terms, it lies under a neighbouring minimum, and so is no barrier from that side.", "centre": "Si2", "centre's_charge": 2.1, "centre's_neighbours": [{"atoms": "Si2–Si5", "group": "SiH₂(F), which leaves", "length_ang": 4.417, "bond_order": 0, "charge": 0.32}, {"atoms": "Si2–F1", "group": "F", "length_ang": 1.626, "bond_order": 0.6, "charge": -0.6, "hydrogen_bonds_accepted": 0, "angle_from_the_leaving_atom": 66}, {"atoms": "Si2–F3", "group": "F", "length_ang": 1.67, "bond_order": 0.55, "charge": -0.64, "hydrogen_bonds_accepted": 0, "angle_from_the_leaving_atom": 79}, {"atoms": "Si2–F4", "group": "F", "length_ang": 1.627, "bond_order": 0.61, "charge": -0.6, "hydrogen_bonds_accepted": 0, "angle_from_the_leaving_atom": 169}, {"atoms": "Si2–F7", "group": "F", "length_ang": 1.626, "bond_order": 0.6, "charge": -0.6, "hydrogen_bonds_accepted": 0, "angle_from_the_leaving_atom": 56}, {"atoms": "Si2–F8", "group": "F", "length_ang": 1.707, "bond_order": 0.5, "charge": -0.61, "hydrogen_bonds_accepted": 1, "angle_from_the_leaving_atom": 101}], "other_changing_bonds": [{"atoms": "Si5–H20", "length_ang": 2.114, "bond_order": 0.3}, {"atoms": "O10–H19", "length_ang": 1.196, "bond_order": 0.43}, {"atoms": "O11–H19", "length_ang": 1.226, "bond_order": 0.41}, {"atoms": "O11–H20", "length_ang": 1.065, "bond_order": 0.59}]}, "the products' complex"], "barrier_at_25_C_kJ_per_mol": {"ωB97M-V": 61.8, "PBE0-D3(BJ)": 70.9, "r²SCAN-D4": 62.3, "LC-ωPBE-D3(BJ)": 81.2, "CCSD(T)": 73.2, "ωB97M-V in C-PCM": 69.1}}, "other_minima": [{"point": "intermediate 5", "what": "an adduct", "molecules": "Si₂H₄OF₄ + HF₂⁻ + 2 H₂O", "free_energy_at_25_C_kJ_per_mol": {"ωB97M-V": 3.5, "PBE0-D3(BJ)": -2.9, "r²SCAN-D4": -11.2, "LC-ωPBE-D3(BJ)": 0.3, "CCSD(T)": 18.5, "ωB97M-V in C-PCM": -2.5}, "energy_without_thermal_terms_by_ωB97M-V_kJ_per_mol": -63.7, "centre": "Si2", "centre's_charge": 1.65, "centre's_neighbours": [{"atoms": "Si2–Si5", "group": "SiH₂(F), which leaves", "length_ang": 2.337, "bond_order": 0.86, "charge": 0.8}, {"atoms": "Si2–F1", "group": "F", "length_ang": 1.695, "bond_order": 0.5, "charge": -0.65, "hydrogen_bonds_accepted": 0, "angle_from_the_leaving_atom": 95}, {"atoms": "Si2–F3", "group": "F", "length_ang": 1.714, "bond_order": 0.48, "charge": -0.65, "hydrogen_bonds_accepted": 0, "angle_from_the_leaving_atom": 86}, {"atoms": "Si2–F4", "group": "F", "length_ang": 1.639, "bond_order": 0.6, "charge": -0.6, "hydrogen_bonds_accepted": 0, "angle_from_the_leaving_atom": 122}, {"atoms": "Si2–O10", "group": "OH₂", "length_ang": 1.719, "bond_order": 0.59, "charge": -0.74, "hydrogen_bonds_accepted": 0, "angle_from_the_leaving_atom": 125}], "imaginary_modes_counted_as_real_per_cm": ["5i"]}], "net_reaction": {"about": "That bond's reaction with the neutral reagent, between separate molecules in the continuum with no explicit water, each at 1 mol/L but for water, which is pure. Against eight measured equilibria, ωB97M-V's net reactions are 28 kJ/mol (109%) too favourable for the four in which HF replaces a borate's OH, and 6 (47%) off on average for the rest. Against the NBS tables (Wagman et al., J. Phys. Chem. Ref. Data 11, Suppl. 2, 1982), ωB97M-V in SMD hydrates a lone HF 14 kJ/mol (43%) too weakly, and a water 4 kJ/mol (16%) too strongly, which by itself makes the side with HF too high.", "smiles": "F + F[SiH2][Si](F)(F)F >> F[SiH3] + F[Si](F)(F)F", "free_energy_at_25_C_kJ_per_mol": {"ωB97M-V": -148.4, "PBE0-D3(BJ)": -129.9, "r²SCAN-D4": -148.9, "LC-ωPBE-D3(BJ)": -132.6, "CCSD(T)": -150.8, "ωB97M-V in C-PCM": -150.5}, "energy_without_thermal_terms_by_ωB97M-V_kJ_per_mol": -142.3}, "other_saddles_or_held_points": {"about": "These are the structures' own B3LYP-D4 energies, with no thermal terms, above the reactants' complex. None is on the paths above.", "list": [{"between": ["intermediate 2", "an adduct"], "is_a_saddle": true, "energy_kJ_per_mol": -39.1, "changing_bonds_ang": ["Si–O 2.53"]}, {"between": ["intermediate 2", "a side reaction's product"], "is_a_saddle": true, "energy_kJ_per_mol": -20.8, "changing_bonds_ang": ["Si–F 2.26", "Si–F 2.57"]}, {"between": ["intermediate 3", "a side reaction's product"], "is_a_saddle": true, "energy_kJ_per_mol": -13.3, "changing_bonds_ang": ["Si–F 2.23", "Si–F 2.08"]}, {"between": ["intermediate 1", "an adduct"], "is_a_saddle": true, "energy_kJ_per_mol": -12.4, "changing_bonds_ang": ["Si–F 2.27", "F–H 1.18", "F–H 1.06", "O–H 1.31", "O–H 1.18"]}, {"between": ["intermediate 5", "a side reaction's product"], "is_a_saddle": true, "energy_kJ_per_mol": -10.8, "changing_bonds_ang": ["Si–O 2.24", "Si–O 2.71"]}, {"between": ["intermediate 5", "intermediate 2"], "is_a_saddle": true, "energy_kJ_per_mol": -8.1, "changing_bonds_ang": ["Si–F 2.79", "Si–O 2.18"]}, {"between": ["intermediate 1", "a side reaction's product"], "is_a_saddle": true, "energy_kJ_per_mol": 9.3, "changing_bonds_ang": ["Si–O 2.38", "Si–O 2.81"]}, {"between": ["the products' complex", "an intermediate with the bond broken and a new group on the centre"], "is_a_saddle": true, "energy_kJ_per_mol": 33.6, "changing_bonds_ang": ["Si–H 2.16", "O–H 1.22", "O–H 1.04", "O–H 1.20"]}, {"between": ["the products' complex", "an adduct"], "is_a_saddle": true, "energy_kJ_per_mol": 35.4, "changing_bonds_ang": ["Si–Si 3.40", "F–H 1.06", "O–H 1.31"]}, {"between": ["an intermediate with the bond broken and a new group on the centre", "an adduct"], "is_a_saddle": false, "energy_kJ_per_mol": 49.2, "changing_bonds_ang": ["Si–Si 3.82"]}]}, "starts_in_the_search": 23072, "series": ["SiF₃ bound to a substituted Si, in which what changes is the group that leaves", "SiF₃–SiH₂F with each etchant"], "structures_ang": {"the separate cluster": ["F 0.903 0.732 1.938", "Si 1.133 0.135 0.444", "Si -1.011 -0.146 -0.468", "F -1.952 -1.078 0.429", "F -0.972 -0.822 -1.917", "F -1.810 1.228 -0.644", "H 1.898 1.122 -0.343", "H 1.810 -1.171 0.560"], "the reactants' complex": ["F -1.468 0.853 -0.546", "Si -0.362 1.271 -1.626", "F 0.191 2.695 -1.144", "F -1.208 1.600 -2.950", "Si 1.323 -0.294 -1.994", "F 1.296 -0.538 -3.619", "F -0.054 -1.661 1.488", "F 0.419 2.047 2.008", "O -1.462 0.011 3.008", "O 1.220 0.216 0.560", "O -1.858 -2.314 -0.312", "H 1.047 -1.615 -1.412", "H 2.659 0.264 -1.722", "H 0.763 1.329 1.408", "H -0.968 -0.657 2.471", "H -0.982 0.837 2.833", "H -2.258 -1.470 -0.565", "H 2.156 0.102 0.791", "H 0.720 -0.609 0.957", "H -1.174 -2.067 0.364"], "saddle 1": ["F -1.411 0.889 -0.760", "Si -0.021 1.183 -1.532", "F 0.588 2.624 -1.134", "F -0.690 1.639 -2.964", "Si 1.367 -0.556 -2.211", "F 1.328 -0.703 -3.836", "F 0.225 -1.501 1.318", "F -0.305 2.075 2.149", "O -1.078 -0.468 3.449", "O 0.791 0.624 0.413", "O -1.967 -2.080 -0.120", "H 0.915 -1.846 -1.650", "H 2.769 -0.269 -1.837", "H 0.133 1.528 1.461", "H -0.614 -0.913 2.703", "H -0.970 0.476 3.243", "H -2.206 -1.209 -0.471", "H 1.742 0.785 0.538", "H 0.562 -0.376 0.827", "H -1.158 -1.902 0.415"], "intermediate 1": ["F -1.963 2.331 -0.313", "Si -1.232 0.985 0.468", "F -1.962 1.397 1.882", "F -0.558 -0.413 1.269", "Si -2.344 -0.288 -1.150", "F -2.017 -1.904 -1.082", "F 2.697 -2.001 -0.382", "F 0.914 3.680 -0.973", "O 0.284 1.643 0.228", "O 0.485 -2.673 0.321", "O 2.600 0.475 0.856", "H -3.822 -0.190 -1.031", "H -1.960 0.118 -2.526", "H 2.704 -0.397 0.421", "H 0.096 -1.860 0.722", "H 2.696 0.292 1.804", "H -0.107 -2.880 -0.422", "H 1.760 -2.311 -0.120", "H 0.632 2.857 -0.486", "H 1.098 1.139 0.513"], "saddle 2": ["F -1.356 1.894 0.184", "Si -1.933 0.412 -0.071", "F -2.647 0.183 1.388", "F -3.273 0.553 -0.967", "Si -0.688 -1.497 -0.454", "F -0.755 -2.511 0.838", "F 1.205 1.891 -1.961", "F 0.627 0.320 1.717", "O -0.897 0.609 -2.056", "O 1.577 -2.042 2.728", "O 2.049 1.627 0.344", "H -1.308 -2.263 -1.559", "H 0.740 -1.246 -0.710", "H 1.270 0.898 1.086", "H -0.032 1.173 -2.066", "H -1.447 0.880 -2.807", "H 1.291 -1.164 2.397", "H 0.950 -2.652 2.310", "H 2.921 1.207 0.285", "H 1.705 1.728 -0.627"], "intermediate 2": ["F 1.347 -1.613 -0.265", "Si 2.233 -0.142 -0.335", "F 1.534 0.214 -1.783", "F 3.624 -0.986 -0.516", "Si 1.415 0.641 1.708", "F 0.324 -0.377 2.418", "F 3.099 1.337 -0.378", "F -2.345 1.695 0.073", "O -2.259 -0.448 1.177", "O -1.352 -1.827 -0.928", "O -1.283 0.615 -2.291", "H 0.694 1.928 1.556", "H 2.494 0.809 2.712", "H -1.396 -1.045 -1.528", "H -1.519 -0.455 1.812", "H -2.311 0.800 0.578", "H -0.402 -1.887 -0.707", "H -1.957 -1.052 0.436", "H -0.315 0.669 -2.210", "H -1.626 1.125 -1.529"], "saddle 3": ["F 1.218 0.681 0.330", "Si 0.133 0.592 1.695", "F 1.291 1.178 2.723", "F -1.000 0.339 2.941", "Si -1.134 2.316 0.777", "F -0.627 3.810 1.319", "F -1.568 -0.152 0.227", "F 0.480 -1.049 1.744", "O -0.752 -1.354 -1.643", "O 0.628 -3.028 -0.171", "O 1.044 0.414 -2.354", "H -2.573 2.312 1.148", "H -1.023 2.455 -0.698", "H 1.541 -3.180 -0.460", "H 0.695 -2.388 0.569", "H -0.210 -2.080 -1.198", "H 1.227 0.601 -1.406", "H -1.167 -0.782 -0.784", "H 1.869 0.046 -2.708", "H -0.071 -0.730 -2.052"], "intermediate 3": ["F 1.033 -1.116 0.743", "Si -0.500 -2.011 0.590", "F -0.142 -2.775 2.060", "F -1.989 -2.862 0.484", "Si -1.018 -0.920 -1.474", "F 0.338 -0.370 -2.310", "F -1.300 -0.737 1.496", "F 0.335 -3.245 -0.262", "O 1.575 2.013 -1.663", "O 1.401 1.394 0.813", "O -0.963 1.892 1.597", "H -1.671 -1.783 -2.508", "H -1.863 0.316 -1.426", "H -1.207 0.934 1.619", "H 0.477 1.715 1.148", "H 1.211 1.201 -2.070", "H 1.505 1.689 -0.168", "H 2.490 2.076 -1.981", "H 1.317 0.387 0.797", "H -1.031 2.201 2.514"], "saddle 4": ["F 0.565 -1.209 1.949", "Si -0.760 -1.985 1.323", "F -1.336 -2.729 2.659", "F -1.894 -2.457 0.202", "Si -0.266 -0.996 -1.655", "F 0.580 -0.094 -2.869", "F -1.631 -0.549 1.514", "F 0.235 -3.211 0.793", "O 1.587 2.317 -1.979", "O 1.285 1.031 0.244", "O -0.477 1.892 1.888", "H -0.115 -2.372 -2.262", "H -1.676 -0.676 -2.103", "H -0.981 1.051 1.917", "H 0.634 1.463 0.916", "H 0.969 3.053 -2.112", "H 1.423 1.658 -0.550", "H 1.229 1.579 -2.518", "H 0.772 0.208 -0.147", "H -0.144 2.027 2.789"], "the products' complex": ["F -0.239 -2.429 1.371", "Si -0.860 -0.873 1.530", "F 0.549 -0.227 0.836", "F -0.279 -0.716 3.093", "Si 2.481 -0.653 -0.735", "F 3.760 -0.876 -1.757", "F -2.351 -1.488 2.013", "F -1.513 0.711 1.568", "O -1.027 0.892 -1.928", "O -0.519 2.721 0.022", "O -1.505 -1.027 -0.258", "H 2.964 -1.191 0.549", "H 1.398 -1.433 -1.358", "H 0.428 2.855 0.177", "H 2.277 0.806 -0.754", "H -0.256 0.718 -2.491", "H -1.296 -0.282 -0.923", "H -0.792 2.052 0.687", "H -2.459 -1.200 -0.310", "H -0.761 1.638 -1.331"], "saddle 5": ["F -0.485 -2.733 -0.533", "Si 0.650 -1.889 -1.388", "F -0.567 -0.755 -1.732", "F 0.609 -2.652 -2.827", "Si 0.436 -0.784 1.830", "F -1.284 -0.555 1.951", "F 1.757 -0.694 -1.686", "F 1.845 -2.788 -0.666", "O -2.356 1.648 0.820", "O -0.730 1.798 -1.126", "O 1.559 1.700 -0.055", "H 0.497 -2.215 2.338", "H 0.807 -0.126 3.161", "H -2.025 0.861 1.311", "H 2.154 1.405 -0.765", "H -2.290 2.390 1.442", "H -0.747 0.871 -1.482", "H -1.405 1.798 -0.334", "H 0.223 1.868 -0.702", "H 1.353 0.851 0.442"], "intermediate 4": ["F 1.398 0.319 2.159", "Si 2.327 -0.585 1.180", "F 2.122 -1.917 2.162", "F 1.682 -1.378 -0.083", "Si -2.056 -1.275 0.737", "F -1.595 -1.791 -0.864", "F 2.534 0.784 0.169", "F 3.935 -0.618 1.413", "O -1.279 1.903 0.791", "O 0.428 1.798 -1.044", "O -0.353 -0.102 -2.546", "H -3.413 -1.977 0.774", "H -1.305 -2.354 1.513", "H -0.296 1.881 -0.278", "H -0.833 -0.741 -1.970", "H -1.602 0.934 0.857", "H 1.263 1.474 -0.617", "H -2.063 2.416 0.535", "H -0.999 0.186 -3.211", "H 0.106 1.045 -1.678"], "saddle 6": ["F 2.149 1.101 -0.783", "Si 1.753 -0.070 -1.840", "F 3.029 -1.010 -1.315", "F 2.370 -0.023 -3.345", "Si 0.492 -0.924 2.306", "F -0.654 -2.009 1.588", "F 0.697 -1.241 -1.443", "F 0.446 0.889 -2.373", "O -2.561 -0.968 -0.066", "O -1.568 1.389 -0.670", "O -0.386 1.975 1.360", "H 1.765 -1.618 1.846", "H 0.465 -1.497 3.717", "H -1.892 -1.405 0.506", "H 0.410 2.489 1.139", "H -2.654 -1.549 -0.837", "H -0.884 1.242 -1.366", "H -1.968 0.481 -0.481", "H -0.977 1.705 0.320", "H -0.033 1.043 1.738"], "intermediate 5": ["F 0.232 -0.432 -2.476", "Si 1.120 -0.989 -1.144", "F 1.967 -1.484 0.261", "F 0.816 -2.550 -1.542", "Si 3.107 0.074 -1.767", "F 3.017 0.829 -3.224", "F -3.417 1.569 1.320", "F -2.259 0.837 3.146", "O -0.060 -0.353 2.395", "O -0.072 -0.301 -0.113", "O -2.092 0.989 -0.856", "H 4.237 -0.883 -1.889", "H 3.488 1.132 -0.797", "H -2.672 0.464 -1.430", "H -0.079 -1.261 2.736", "H -0.899 0.077 2.715", "H -0.043 -0.352 0.934", "H -0.916 0.218 -0.458", "H -2.632 1.209 -0.049", "H -2.846 1.207 2.238"]}, "run_times": ["search by a learned potential (OrbMol-v2) plus a model of solvation, 4 runs (12 to 20 atoms): 333 to 1,379 s each on 16 vCPUs (AMD EPYC, Intel Xeon).", "convergence of saddles, with the descents to their ends, by B3LYP-D4 in C-PCM water, in PySCF, 40 runs (20 atoms): 46 to 1,200 s each on 8 vCPUs (AMD EPYC, Intel Xeon).", "relaxation of the lowest candidates by B3LYP-D4 in C-PCM water, in PySCF, 13 runs (20 atoms): 42 to 1,041 s each on 8 vCPUs (AMD EPYC, Intel Xeon).", "vibrations by B3LYP-D4 in C-PCM water, in PySCF, 13 runs (20 atoms): 308 to 790 s each on 16 vCPUs (AMD EPYC, Intel Xeon).", "def2-TZVPD single points in PySCF, in four functionals in SMD water, and in ωB97M-V also in C-PCM and a vacuum, 22 runs (2 to 20 atoms): 11 to 845 s each on 4 vCPUs (AMD EPYC, Intel Xeon).", "search by a learned potential (OrbMol-v2) plus a model of solvation, 4 runs (2 to 8 atoms): 11 to 53 s each on 4 vCPUs (AMD EPYC, Intel Xeon).", "relaxation of the lowest candidates by B3LYP-D4 in C-PCM water, in PySCF, 5 runs (2 to 12 atoms): 12 to 105 s each on 4 vCPUs (AMD EPYC, Intel Xeon).", "vibrations by B3LYP-D4 in C-PCM water, in PySCF, 5 runs (2 to 12 atoms): 7 to 189 s each on 4 vCPUs (AMD EPYC)."]}